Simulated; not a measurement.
{"subject": "A step of wet etching: the Ge–Si bond of GeH₂(OH)–SiH₃, attacked in water by H₂O₂ with HF, as an oxidant, with 3 further water molecules", "context": "The cluster is a free molecule that stands for one site of SiGe, with no lattice to hold it. The etchant is met in mixtures of HF and H₂O₂. Clusters and etchants are crossed systematically, so this needn't be a workable etch, and one step's rate isn't a film's etch rate.", "cluster_smiles": "[OH][GeH2:1][SiH3:2]", "etchant_smiles": "[OH:3][OH:4].F", "numbered_atoms": "1 is the centre, 2 leaves it, and 3 or an atom like it attacks, and parts from 4. Protons on N, O, S and halogens are free to move, so the names are of the starting forms.", "total_charge": 0, "method": {"search": "A learned potential (OrbMol-v2), with a correction for the solvent that we fitted to DFT, searched at random for the complexes, intermediates and saddles, with protons passing directly or by way of the other molecules. It kept only paths on which the named etchant breaks the named bond, though a water may bind the centre too, and which leave the cluster's other bonds whole. So an attack by another of the molecules, on another bond or on a capping group may be faster. Most of that search ran on a quicker network that we taught to copy the potential, which then refined the lowest. A further search sought only a 1,2-shift, in which the oxidant's O binds one end of the bond, and the other end moves on to it as the oxidant splits. All structures are closed shells, so no path by way of radicals, or of the solid's own electrons and holes, was searched.", "structures_and_vibrations": "B3LYP-D4 in PySCF, in a C-PCM continuum of water with SMD's radii (but at least 2 Å for metals), then converged the lowest candidates, followed each saddle downhill to both its ends by relaxations in short steps, and gave the vibrations, by differences of its forces. Its basis is def2-SVP on H to F, and def2-TZVP on heavier atoms without the main groups' f functions, with diffuse functions on N, chalcogens and halogens. Every structure, vibration and energy here is from DFT or beyond. ", "energies": "Final energies are single points by PySCF, in the def2-TZVPD basis with density fitting, in SMD's continuum of water at 25 °C, with SMD18's radii for Br and I and at least 2 Å for each metal. Elements past Kr have def2's scalar-relativistic core potentials, and there is no other relativity, no spin–orbit coupling and no counterpoise correction. The second continuum is C-PCM, with 1.2 times the van der Waals radii (1.32 Å for H, and at least 2.4 Å for metals) and no surface tensions. The values in a vacuum are on the same structures. There most ions with two or more negative charges don't bind their last electrons, which only the basis holds in. CCSD(T) is a composite estimate of its basis limit in a vacuum, with ωB97M-V's solvation energy added: Hartree–Fock in quadruple zeta, MP2's correlation extrapolated from triple and quadruple zeta (both by PySCF), and Psi4's DLPNO-CCSD(T) less its local MP2 in triple zeta, with its normal cut-offs, but for a tight one on pairs and looser ones on triples. The bases are jun-cc-pV(n+d)Z for H, B to F and Al to Cl, cc-pwCVnZ for the d block, and aug-cc-pwCVnZ less its highest diffuse shell for the heavier p block, with core potentials from Cu on. The d block's outer cores and the heavier p block's d shells are correlated, and other cores are frozen. On 14 small reactions of ours, the local approximation was 0.014 eV (0.6% of their mean size) from canonical CCSD(T) on average, and at most 0.04 eV (3%), and bound every complex a little too weakly.", "charges_and_bond_orders": "Charges, Wiberg's bond orders (both in intrinsic atomic orbitals) and frontier levels are ωB97M-V's in SMD. Atoms are numbered by their lines in that point's own structure, and angles are in degrees.", "free_energies": "A free energy adds to each method's energy the zero-point and thermal terms of a rigid rotor and harmonic oscillator, with Grimme's free-rotor entropy for soft modes, at 1 mol/L. Each state is the lowest arrangement that was found for it, with no symmetry number or entropy of conformers, so values are for one bond. Changes of conformer and of hydrogen bonds, the moves of protons away from an intermediate's centre or within the reactants' and products' complexes, and a metal's uptake of water are all taken to be fast.", "barriers_and_rates": "The barrier is the largest rise in free energy along the path, from the separate reactants, their complex, or any intermediate that is reached before that rise's top. B3LYP-D4, with estimated thermal terms, judges which minima off the path are so reached. But where such a minimum seemed deep enough to raise the barrier, and its way in lay within about 30 kJ/mol of that top, ωB97M-V at 25 °C settles it for all methods. Every method's barrier is along the path that is lowest by ωB97M-V, which needn't be its own lowest. Rates are Eyring's, with no tunnelling or recrossing. The continuum is that of pure water at 25 °C at every temperature, which is a rough stand-in for a hot or concentrated bath, and its own entropy is counted in the energy. Bringing molecules together costs a gas's entropy here, so a barrier from the separate reactants probably grows too fast with temperature, by roughly 15 kJ/mol in 100 K, and these rates give no reliable activation energy."}, "known_errors": "These calculations missed their check against measurements, in every method. On 31 measured rates of molecules in water, ωB97M-V's barriers are 13 kJ/mol (17%) off on average, which is over a hundredfold in rate. It orders 49 of 53 clearly different pairs of molecules' rates rightly, but its differences are about as far off as the measured ones are large. Against 19 etch rates of Si, Ge and their compounds, each taken as one site's barrier, it's 27 kJ/mol (30%) off, and orders only 16 of 21 clear pairs rightly, so it doesn't predict selectivities. Its 22 activation energies are 30 kJ/mol (51%) too low on average. No molecule tested an oxidation, fluoride's attack on Si, or any bond of Si or Ge but Si–O, and nothing tested HfO₂, ZrO₂, a low-k film or any III–V compound but AlN. For bonds of Ge, ωB97M-V rightly makes SiGe slower than Si in TMAH, but with a barrier 40 kJ/mol (46%) too high. That of Ge in H₂O₂ is 57 (83%) too high, which wrongly makes it slower than Si there, though it really etches far faster. In our oxidations by peroxides, ωB97M-V is on average 14 kJ/mol (about 12% of the barrier) above CCSD(T) at 100 highest saddles whose O–O is over 1.7 Å, by up to 49, but on average level with it at 292 shorter ones. So a barrier with a long O–O is probably too high, and its choice between two mechanisms with unlike O–O lengths is unreliable. The products' complex is the lowest oxidised form that was found, which may lie further steps beyond the last saddle. In our own tests, three new searches in place of the one, with an earlier and less thorough way of following them up, moved 102 barriers by 4 kJ/mol (6%) on average, 13 of them by over 10, and by at most 26. Converging and vibrating the structures again in a triple-zeta basis on every atom moved 21 smaller cases' barriers by 1.2 kJ/mol (1.4%) on average, and by at most 4. The forces leave out the grid's response. Adding it, on a finer grid, moved 34 structures' free energies by 0.3 kJ/mol on average (0.4% of a typical barrier), and by at most 3.", "separate_reactants": {"about": "The zero of every level is the cluster alone at 1 mol/L, and the etchant together with its waters at 1 mol/L, each in the continuum. That leaves out the coming together of HF and H₂O₂ from a dilute bath, whose free energy is +10 kJ/mol by ωB97M-V at 1 mol/L, from three waters round each.", "cluster": {"centre": "Ge2", "centre's_charge": 0.67, "centre's_neighbours": [{"atoms": "Ge2–Si3", "group": "SiH₃, which leaves", "length_ang": 2.39, "bond_order": 0.98, "charge": 0.43}, {"atoms": "Ge2–O1", "group": "OH", "length_ang": 1.836, "bond_order": 0.74, "charge": -0.9, "hydrogen_bonds_accepted": 0, "angle_from_the_leaving_atom": 104}, {"atoms": "Ge2–H5", "group": "H", "length_ang": 1.544, "bond_order": 0.93, "charge": -0.11, "angle_from_the_leaving_atom": 114}, {"atoms": "Ge2–H6", "group": "H", "length_ang": 1.544, "bond_order": 0.93, "charge": -0.11, "angle_from_the_leaving_atom": 114}], "highest_filled_eV": -10.157, "lowest_empty_eV": 1.017}, "etchant_with_its_waters": {"molecules": "H₂O₂ + HF + 3 H₂O", "highest_filled_eV": -10.851}}, "mechanism": "oxidation in several steps", "lowest_path_found": [{"point": "the reactants' complex", "molecules": "GeSiH₆O + H₂O₂ + HF + 3 H₂O", "free_energy_at_25_C_kJ_per_mol": {"ωB97M-V": 17.1, "PBE0-D3(BJ)": 11.6, "r²SCAN-D4": 9.6, "LC-ωPBE-D3(BJ)": 16.4, "ωB97M-V in C-PCM": 15.7}, "energy_without_thermal_terms_by_ωB97M-V_kJ_per_mol": -32.6, "centre": "Ge2", "centre's_charge": 0.66, "centre's_neighbours": [{"atoms": "Ge2–Si3", "group": "SiH₃, which leaves", "length_ang": 2.389, "bond_order": 0.99, "charge": 0.44}, {"atoms": "Ge2–O1", "group": "OH", "length_ang": 1.846, "bond_order": 0.7, "charge": -0.8, "hydrogen_bonds_accepted": 2, "angle_from_the_leaving_atom": 102}, {"atoms": "Ge2–H11", "group": "H", "length_ang": 1.541, "bond_order": 0.94, "charge": -0.09, "angle_from_the_leaving_atom": 115}, {"atoms": "Ge2–H12", "group": "H", "length_ang": 1.541, "bond_order": 0.94, "charge": -0.09, "angle_from_the_leaving_atom": 115}], "imaginary_modes_counted_as_real_per_cm": ["9i"]}, {"point": "held point 1", "what": "No lower saddle was found for this part, in which Si3–F6 forms. In its place this is the structure relaxed with Si3–F6 held apart, from which DFT falls to the bonded side when it's let go.", "force_left_on_that_bond_eV_per_ang": 0.03, "free_energy_at_25_C_kJ_per_mol": {"ωB97M-V": 77.2, "PBE0-D3(BJ)": 71.1, "r²SCAN-D4": 71.4, "LC-ωPBE-D3(BJ)": 71.7, "ωB97M-V in C-PCM": 85.8}, "energy_without_thermal_terms_by_ωB97M-V_kJ_per_mol": 28.4, "centre": "Ge2", "centre's_charge": 0.63, "centre's_neighbours": [{"atoms": "Ge2–Si3", "group": "SiH₃, which leaves", "length_ang": 2.4, "bond_order": 0.96, "charge": 0.46}, {"atoms": "Ge2–O1", "group": "OH₂", "length_ang": 1.921, "bond_order": 0.58, "charge": -0.69, "hydrogen_bonds_accepted": 0, "angle_from_the_leaving_atom": 105}, {"atoms": "Ge2–H11", "group": "H", "length_ang": 1.535, "bond_order": 0.96, "charge": -0.07, "angle_from_the_leaving_atom": 118}, {"atoms": "Ge2–H12", "group": "H", "length_ang": 1.535, "bond_order": 0.96, "charge": -0.07, "angle_from_the_leaving_atom": 118}], "other_changing_bonds": [{"atoms": "Si3–F6", "length_ang": 3.279, "bond_order": 0}]}, {"point": "intermediate 1", "what": "an intermediate with the bond whole", "molecules": "GeSiH₇OF + H₂O₂ + 3 H₂O", "free_energy_at_25_C_kJ_per_mol": {"ωB97M-V": 21.3, "PBE0-D3(BJ)": 26.2, "r²SCAN-D4": 25.6, "LC-ωPBE-D3(BJ)": 37.6, "ωB97M-V in C-PCM": 20.0}, "energy_without_thermal_terms_by_ωB97M-V_kJ_per_mol": -35.3, "centre": "Ge2", "centre's_charge": 0.33, "centre's_neighbours": [{"atoms": "Ge2–Si3", "group": "SiH₃(F), which leaves", "length_ang": 2.708, "bond_order": 0.58, "charge": 0.83}, {"atoms": "Ge2–O1", "group": "OH₂", "length_ang": 2.031, "bond_order": 0.5, "charge": -0.69, "hydrogen_bonds_accepted": 0, "angle_from_the_leaving_atom": 103}, {"atoms": "Ge2–H11", "group": "H", "length_ang": 1.578, "bond_order": 0.95, "charge": -0.13, "angle_from_the_leaving_atom": 129}, {"atoms": "Ge2–H12", "group": "H", "length_ang": 1.578, "bond_order": 0.95, "charge": -0.13, "angle_from_the_leaving_atom": 127}]}, {"point": "saddle 1", "what": "Between the two ends of its descents, Ge2–O5 forms, Si3–O5 forms, Ge2–Si3 breaks, O4–O5 breaks, H10 moves from O1 to O8 and H22 moves from O8 to O4.", "unstable_mode_per_cm": "512i", "that_mode_mostly_changes": ["O4–O5", "Ge2–O5"], "free_energy_at_25_C_kJ_per_mol": {"ωB97M-V": 78.7, "PBE0-D3(BJ)": 79.7, "r²SCAN-D4": 49.2, "LC-ωPBE-D3(BJ)": 119.1, "ωB97M-V in C-PCM": 75.7}, "energy_without_thermal_terms_by_ωB97M-V_kJ_per_mol": 29.1, "centre": "Ge2", "centre's_charge": 0.23, "centre's_neighbours": [{"atoms": "Ge2–Si3", "group": "SiH₃(F), which leaves", "length_ang": 3.227, "bond_order": 0.2, "charge": 1.02}, {"atoms": "Ge2–O1", "group": "OH₂", "length_ang": 2.035, "bond_order": 0.49, "charge": -0.69, "hydrogen_bonds_accepted": 0, "angle_from_the_leaving_atom": 139}, {"atoms": "Ge2–O5", "group": "OH(O)", "length_ang": 2.499, "bond_order": 0.2, "charge": -0.39, "hydrogen_bonds_accepted": 1, "angle_from_the_leaving_atom": 80}, {"atoms": "Ge2–H11", "group": "H", "length_ang": 1.581, "bond_order": 0.95, "charge": -0.14, "angle_from_the_leaving_atom": 127}, {"atoms": "Ge2–H12", "group": "H", "length_ang": 1.592, "bond_order": 0.92, "charge": -0.15, "angle_from_the_leaving_atom": 94}], "other_changing_bonds": [{"atoms": "Si3–O5", "length_ang": 3.737, "bond_order": 0}, {"atoms": "O4–O5", "length_ang": 1.624, "bond_order": 0.84}]}, {"point": "the products' complex", "molecules": "GeSiH₆O₂ + HF + 4 H₂O", "free_energy_at_25_C_kJ_per_mol": {"ωB97M-V": -436.9, "PBE0-D3(BJ)": -423.6, "r²SCAN-D4": -434.0, "LC-ωPBE-D3(BJ)": -434.3, "ωB97M-V in C-PCM": -439.6}, "energy_without_thermal_terms_by_ωB97M-V_kJ_per_mol": -490.9, "centre": "Ge2", "centre's_charge": 1.18, "centre's_neighbours": [{"atoms": "Ge2–Si3", "group": "SiH₃(O), which leaves", "length_ang": 3.184, "bond_order": 0, "charge": 1.01}, {"atoms": "Ge2–O1", "group": "OH", "length_ang": 1.798, "bond_order": 0.77, "charge": -0.86, "hydrogen_bonds_accepted": 1}, {"atoms": "Ge2–O4", "group": "O(Si)", "length_ang": 1.817, "bond_order": 0.69, "charge": -0.97, "hydrogen_bonds_accepted": 1}, {"atoms": "Ge2–H11", "group": "H", "length_ang": 1.524, "bond_order": 0.93, "charge": -0.08}, {"atoms": "Ge2–H12", "group": "H", "length_ang": 1.531, "bond_order": 0.91, "charge": -0.1}]}], "barrier": {"at_25_C_kJ_per_mol": {"ωB97M-V": 78.7, "PBE0-D3(BJ)": 79.7, "r²SCAN-D4": 71.4, "LC-ωPBE-D3(BJ)": 119.1, "ωB97M-V in C-PCM": 85.8}, "range_over_the_methods_kJ_per_mol": 47.7, "that_range_as_percent_of_ωB97M-V's_barrier": 61, "by_ωB97M-V_it_runs": "from the separate reactants to saddle 1", "its_parts_by_ωB97M-V_kJ_per_mol": {"energy_in_a_vacuum": 9.7, "the_continuum": 19.4, "zero_point_energy": 3.4, "thermal_enthalpy": 3.5, "minus_T_times_entropy": 42.7}, "the_same_rise_by_the_structures'_B3LYP-D4_kJ_per_mol": 69.1}, "rates": [{"celsius": 25, "barrier_by_ωB97M-V_kJ_per_mol": 78.7, "log10_of_the_rate_per_second_with_1_mol_per_L_of_etchant_with_its_parts_together": {"ωB97M-V": -1.0, "PBE0-D3(BJ)": -1.2, "r²SCAN-D4": 0.3, "LC-ωPBE-D3(BJ)": -8.1, "ωB97M-V in C-PCM": -2.2}}, {"celsius": 80, "barrier_by_ωB97M-V_kJ_per_mol": 87.3, "log10_of_the_rate_per_second_with_1_mol_per_L_of_etchant_with_its_parts_together": {"ωB97M-V": 0.0, "PBE0-D3(BJ)": -0.2, "r²SCAN-D4": 0.9, "LC-ωPBE-D3(BJ)": -6.0, "ωB97M-V in C-PCM": -1.2}}], "other_minima": [{"point": "intermediate 2", "what": "an intermediate with the bond broken and nothing in its place", "molecules": "GeH₄O + SiH₃F + H₂O₂ + 3 H₂O", "free_energy_at_25_C_kJ_per_mol": {"ωB97M-V": 20.1, "PBE0-D3(BJ)": 37.0, "r²SCAN-D4": 32.3, "LC-ωPBE-D3(BJ)": 48.5, "ωB97M-V in C-PCM": 17.2}, "energy_without_thermal_terms_by_ωB97M-V_kJ_per_mol": -33.0, "centre": "Ge2", "centre's_charge": 0.09, "centre's_neighbours": [{"atoms": "Ge2–Si3", "group": "SiH₃(F), which leaves", "length_ang": 5.774, "bond_order": 0, "charge": 1.07}, {"atoms": "Ge2–O1", "group": "OH₂", "length_ang": 2.085, "bond_order": 0.48, "charge": -0.69, "hydrogen_bonds_accepted": 0, "angle_from_the_leaving_atom": 29}, {"atoms": "Ge2–H11", "group": "H", "length_ang": 1.596, "bond_order": 0.96, "charge": -0.15, "angle_from_the_leaving_atom": 84}, {"atoms": "Ge2–H12", "group": "H", "length_ang": 1.597, "bond_order": 0.96, "charge": -0.14, "angle_from_the_leaving_atom": 120}], "imaginary_modes_counted_as_real_per_cm": ["11i"]}], "net_reaction": {"about": "That bond's reaction with the neutral reagent, between separate molecules in the continuum with no explicit water, each at 1 mol/L but for water, which is pure. The path's own products may differ from these, as by taking up water. Against eight measured equilibria, ωB97M-V's net reactions are 28 kJ/mol (109%) too favourable for the four in which HF replaces a borate's OH, and 6 (47%) off on average for the rest.", "smiles": "OO + [OH][GeH2][SiH3] >> O + [OH][GeH2][O][SiH3]", "free_energy_at_25_C_kJ_per_mol": {"ωB97M-V": -450.9, "PBE0-D3(BJ)": -429.9, "r²SCAN-D4": -442.4, "LC-ωPBE-D3(BJ)": -444.5, "CCSD(T)": -459.1, "ωB97M-V in C-PCM": -449.1}, "energy_without_thermal_terms_by_ωB97M-V_kJ_per_mol": -467.2}, "other_saddles_or_held_points": {"about": "These are the structures' own B3LYP-D4 energies, with no thermal terms, above the reactants' complex. None is on the paths above.", "list": [{"between": ["intermediate 2", "intermediate 1"], "is_a_saddle": false, "energy_kJ_per_mol": 27.3, "changing_bonds_ang": ["Ge–Si 3.91"]}, {"between": ["the reactants' complex", "an intermediate with the bond whole"], "is_a_saddle": true, "energy_kJ_per_mol": 54.2, "changing_bonds_ang": ["O–H 1.09", "Si–O 2.16", "O–H 1.33", "F–H 1.29", "O–H 1.12"]}, {"between": ["the products' complex", "an intermediate with the bond whole"], "is_a_saddle": true, "energy_kJ_per_mol": 65.4, "changing_bonds_ang": ["Ge–Si 2.70", "Ge–O 2.60", "O–O 1.58", "F–H 1.06", "O–H 1.31"]}, {"between": ["an intermediate with the bond whole", "an intermediate with the bond broken and nothing in its place"], "is_a_saddle": true, "energy_kJ_per_mol": 71.1, "changing_bonds_ang": ["Ge–Si 2.61", "F–H 1.21", "O–H 1.15"]}, {"between": ["the products' complex", "an intermediate with the bond broken and nothing in its place"], "is_a_saddle": true, "energy_kJ_per_mol": 73.6, "changing_bonds_ang": ["Ge–O 2.67", "O–O 1.62"]}, {"between": ["an intermediate with the bond whole", "an intermediate with the bond whole"], "is_a_saddle": true, "energy_kJ_per_mol": 80.5, "changing_bonds_ang": ["O–H 1.21", "O–H 1.21"]}, {"between": ["the reactants' complex", "the products' complex"], "is_a_saddle": true, "energy_kJ_per_mol": 90.9, "changing_bonds_ang": ["Ge–Si 2.49", "Ge–O 2.68", "Si–O 1.80", "O–O 1.63", "O–H 1.39", "F–H 1.02", "O–H 1.03", "O–H 1.54"]}, {"between": ["the products' complex", "an adduct"], "is_a_saddle": true, "energy_kJ_per_mol": 92.8, "changing_bonds_ang": ["Ge–Si 2.51", "Si–O 2.21", "O–O 1.70", "O–H 1.40", "F–H 2.25", "F–H 1.02"]}]}, "starts_in_the_search": 14281, "series": ["Ge–SiH₃, with H or OH on the centre, in which what changes is the number of OH groups on the centre", "MH₂(OH)–M′H₃, in which what changes is the elements M and M′", "GeH₂(OH)–SiH₃ with each etchant"], "structures_ang": {"the separate cluster": ["O 0.934 -1.454 -1.025", "Ge 0.444 0.295 -0.756", "Si -0.856 0.219 1.249", "H 1.469 -1.551 -1.828", "H -0.347 0.748 -2.002", "H 1.740 1.126 -0.638", "H -2.026 -0.675 1.054", "H -1.332 1.587 1.578", "H -0.026 -0.295 2.367"], "the reactants' complex": ["O -0.627 0.146 0.571", "Ge -2.286 0.853 0.965", "Si -3.601 0.151 -0.902", "O 1.445 -2.291 0.490", "O 0.014 -2.469 0.522", "F 1.700 -1.593 -2.058", "O 0.763 0.539 -1.678", "O 1.874 0.177 1.732", "O 2.664 1.854 -0.301", "H 0.089 0.391 1.198", "H -2.701 0.255 2.322", "H -2.086 2.376 1.089", "H -3.601 -1.332 -0.972", "H -3.016 0.705 -2.148", "H -4.993 0.642 -0.745", "H 1.620 -2.114 -0.472", "H 1.501 1.088 -1.288", "H -0.320 -1.528 0.548", "H 1.263 -0.597 -1.908", "H 0.141 0.412 -0.906", "H 2.210 0.119 2.640", "H 1.849 -0.747 1.389", "H 3.575 1.677 -0.582", "H 2.522 1.287 0.495"], "held point 1": ["O 0.888 -1.659 1.742", "Ge 1.418 -2.489 0.092", "Si 0.662 -0.997 -1.629", "O -0.718 1.947 0.679", "O -1.881 1.106 0.607", "F -0.582 1.294 -3.617", "O -0.360 2.783 -1.714", "O -1.644 -1.328 1.911", "O 1.486 0.816 1.833", "H 1.204 -0.677 1.810", "H 2.930 -2.616 0.324", "H 0.706 -3.841 0.234", "H 1.395 0.274 -1.456", "H -0.794 -0.831 -1.437", "H 0.966 -1.619 -2.939", "H -0.596 2.257 -0.295", "H -2.583 1.674 0.973", "H -0.136 -1.598 1.833", "H -0.469 2.131 -2.540", "H -0.931 3.545 -1.895", "H -1.760 -0.460 1.457", "H -2.138 -1.967 1.373", "H 0.697 1.223 1.390", "H 2.240 1.031 1.262"], "intermediate 1": ["O 0.935 -1.641 1.668", "Ge 1.430 -2.495 -0.107", "Si 0.733 -0.596 -1.907", "O -0.872 2.072 0.763", "O -1.994 1.177 0.706", "F 0.240 0.678 -2.991", "O -1.672 -1.354 1.859", "O 1.498 0.926 1.640", "O -0.682 2.910 -1.734", "H 1.216 -0.671 1.680", "H 2.869 -2.915 0.389", "H 0.642 -3.819 0.228", "H -0.577 -0.697 -1.230", "H 1.072 -1.564 -2.973", "H 1.819 0.188 -1.278", "H -0.807 2.397 -0.189", "H -2.709 1.699 1.114", "H -0.069 -1.600 1.763", "H -1.797 -0.462 1.461", "H -2.141 -1.961 1.265", "H 0.656 1.319 1.308", "H 2.144 1.097 0.936", "H -1.544 3.167 -2.097", "H -0.391 2.144 -2.277"], "saddle 1": ["O 1.362 -0.433 1.556", "Ge 1.736 -0.269 -0.438", "Si 0.217 -0.739 -3.245", "O -0.950 2.641 0.427", "O -0.106 1.404 -0.201", "F -0.285 -1.188 -4.751", "O -0.628 -2.139 1.804", "O 0.550 1.864 2.627", "O -2.098 -0.598 0.109", "H 1.050 0.430 1.967", "H 3.019 0.619 -0.183", "H 2.429 -1.702 -0.431", "H -0.291 0.636 -3.084", "H -0.403 -1.721 -2.336", "H 1.691 -0.826 -3.311", "H -1.840 2.243 0.439", "H -0.051 1.712 -1.127", "H 0.625 -1.101 1.720", "H -1.263 -1.653 1.218", "H -1.041 -2.154 2.681", "H 0.026 1.747 3.434", "H -0.074 2.236 1.961", "H -1.384 0.040 -0.108", "H -2.292 -1.048 -0.727"], "the products' complex": ["O 0.781 -1.814 -0.301", "Ge -0.754 -1.693 -1.230", "Si -0.873 1.292 -2.331", "O -1.182 0.073 -1.254", "O 0.172 0.955 2.417", "F 1.748 1.949 0.955", "O 2.430 0.209 -1.000", "O -2.196 0.992 1.146", "O 0.784 -1.652 2.398", "H 0.752 -1.782 1.414", "H -1.823 -2.396 -0.400", "H -0.539 -2.115 -2.686", "H -0.167 2.391 -1.632", "H -0.038 0.786 -3.448", "H -2.158 1.803 -2.867", "H -1.921 0.606 0.283", "H 1.027 1.499 1.615", "H 2.232 0.873 -0.300", "H 1.446 -1.131 -0.590", "H 3.380 0.034 -0.922", "H -2.844 0.369 1.509", "H -0.730 0.988 1.993", "H 0.391 -0.019 2.480", "H 0.081 -2.216 2.754"], "intermediate 2": ["O 0.117 0.263 -1.979", "Ge -0.559 2.231 -1.867", "Si 0.277 -2.946 0.549", "O 1.192 1.596 1.437", "O 0.924 2.959 1.055", "F 1.350 -4.116 1.035", "O -1.352 0.702 1.800", "O 2.429 0.357 -0.696", "O -1.280 -1.148 -0.197", "H 1.030 0.230 -1.562", "H -2.063 1.721 -2.022", "H -0.340 2.429 -3.436", "H 0.353 -3.041 -0.920", "H -0.987 -3.408 1.151", "H 0.852 -1.725 1.141", "H 0.286 1.236 1.634", "H -1.569 0.368 2.686", "H 0.531 2.865 0.139", "H -1.972 1.434 1.647", "H -2.163 -1.455 -0.457", "H 2.049 0.762 0.121", "H 2.764 -0.510 -0.419", "H -1.419 -0.501 0.539", "H -0.450 -0.301 -1.379"]}, "run_times": ["search by a learned potential (OrbMol-v2) plus a model of solvation, 3 runs (24 atoms): 398 to 719 s each on 32 vCPUs (AMD EPYC, Intel Xeon).", "convergence of saddles, with the descents to their ends, by B3LYP-D4 in C-PCM water, in PySCF, 11 runs (24 atoms): 353 to 1,603 s each on 8 vCPUs (AMD EPYC, Intel Xeon).", "relaxation of the lowest candidates by B3LYP-D4 in C-PCM water, in PySCF, 4 runs (24 atoms): 166 to 459 s each on 8 vCPUs (AMD EPYC, Intel Xeon).", "vibrations by B3LYP-D4 in C-PCM water, in PySCF, 6 runs (24 atoms): 520 to 739 s each on 16 vCPUs (AMD EPYC, Intel Xeon).", "def2-TZVPD single points in PySCF, in four functionals in SMD water, and in ωB97M-V also in C-PCM and a vacuum, 18 runs (3 to 24 atoms): 18 to 948 s each on 4 vCPUs (AMD EPYC, Intel Xeon).", "search by a learned potential (OrbMol-v2) plus a model of solvation, 4 runs (3 to 10 atoms): 10 to 192 s each on 4 vCPUs (AMD EPYC).", "relaxation of the lowest candidates by B3LYP-D4 in C-PCM water, in PySCF, 6 runs (3 to 15 atoms): 17 to 161 s each on 4 vCPUs (AMD EPYC).", "vibrations by B3LYP-D4 in C-PCM water, in PySCF, 6 runs (3 to 15 atoms): 7 to 336 s each on 4 vCPUs (AMD EPYC).", "search by a learned potential (OrbMol-v2) plus a model of solvation, 2 runs (15 atoms): 148 to 381 s each on 16 vCPUs (AMD EPYC)."]}